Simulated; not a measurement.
{"step": "BHN(CH3)2* → N(CH3)2* + BH*", "face": "Mo(110)", "about": "Part of a network of reactions for the thermal atomic layer deposition of Mo on itself. The slab was cut from the crystal at rev-vdW-DF2's lattice (a = 3.149 Å), and is 6.7 Å thick, with its lowest 50% of atoms held. In rev-vdW-DF2's tests of this slab with Cl, CO and an adatom, a finer k-mesh than the energies' moved an energy of adsorption by up to 0.03 eV (1.5%), a wider cell (where the site was the same) by 0.02 eV (0.8%), and more held layers by 0.02 eV (0.9%), where the percentages are of those energies' mean size. ", "method": "Plane-wave PAW DFT in our DFT code. rev-vdW-DF2 made the structures and vibrations, from starts that learned potentials proposed, and r²SCAN+rVV10, optB88-vdW and RPBE are single points on those structures. optB88-vdW is close kin to rev-vdW-DF2, so their agreement shows little, and RPBE has no dispersion, so it binds large fragments too weakly. A star marks what is adsorbed. Each fragment is alone in its cell on a clean face, where a film that grows is crowded and rough. Energies are electronic, with no zero-point energy unless they say so. The slab is Mo64, with its lowest 32 atoms held, in a cell of 1.12 nm² by 25 Å, with a dipole correction. Its k-mesh is 2×2 shifted for structures and 3×3 for energies, which are extrapolated from a Gaussian smearing of 0.2 eV. Each energy had a search for lower electronic states. rev-vdW-DF2's also tested for a magnet, and the other methods have spin only where it found one. Wavenumbers are with the slab held still, so by the reduced mass the stretch of a bond to one of its atoms is too low, by up to about half where that atom is much the lighter. Reactants and products are each at their lowest found, and apart, from runs that aren't among those timed here. Atoms count as bonded within 1.22 times the sum of their covalent radii plus 0.1 Å, and hollows of different stacking aren't told apart.", "search": "The learned potential PET-MAD began 18 scans and 40 guesses with the bonds half made, and refined the lowest, which it also tried at 24 other places. Another learned potential climbed from 32 copies of the lowest tops. DFT tried 2 of the lowest paths, and a lower one may exist. Moves between sites and conformers are taken to be faster than the step. One calculator jumped between all these structures, which is the likely cause of any warning on its trajectory's energy.", "known_errors": ["Against 15 barriers of small molecules on Ru, Rh, Ir and NiAl, derived from measurements (three are those of functionals that match molecular beams, one of them RPBE), the mean absolute error was 0.41 eV (46% of the mean size) in rev-vdW-DF2, 0.50 (55%) in r²SCAN+rVV10, 0.35 (39%) in optB88-vdW and 0.16 (18%) in RPBE. On average rev-vdW-DF2 put the 7 from the gas 0.56 eV (77%) too low, the 5 splittings on the surface 0.29 eV (31%) too low and the 3 recombinations 0.28 eV (22%) too high. In rev-vdW-DF2, 29 differences between them of over 0.2 eV (0.87 on average) were 58% off, and 86% had the right sign. So rev-vdW-DF2 missed our pass mark (0.2 eV and 25%, with differences under 50% off and 85% right in sign). RPBE met it. Trends between faces are barely tested. No measured case had a halogen, a precursor or a large ligand, or was on Mo or a silicide.", "A random 162 steps were searched again on PET-MAD alone, about three times as hard and from another seed. In rev-vdW-DF2 its top was over 0.1 eV lower (about 14% of a typical barrier) in 24, and that much higher in 11. Only 10 of the lower ones were converged saddles that lead to the products, and those were at most 0.5 eV lower.", "As a test of the program alone, VASP made r²SCAN+rVV10 single points on the same structures for 1099 steps of smaller fragments without spin. Its barriers differed from our DFT code's by a mean 0.004 eV (0.6% of their mean size), and by at most 0.03."], "outcome": "The top is a saddle that was converged on DFT's forces, with a negative curvature along its mode. DFT relaxations from its two sides gave the structures before and after it. Those could stop at 0.05 eV/Å, so either may be a shelf and no true minimum.", "top_above_the_reactants_eV": {"rev-vdW-DF2": 1.36, "r²SCAN+rVV10": 1.4, "optB88-vdW": 1.34, "RPBE": 1.36, "range": "0.06 eV, 4% of their mean size (0.06 eV without RPBE)"}, "reaction_energy_eV": {"rev-vdW-DF2": 0.45, "r²SCAN+rVV10": 0.37, "optB88-vdW": 0.44, "RPBE": 0.57, "range": "0.20 eV, 44% of their mean size (0.08 eV without RPBE)", "signs": "agree"}, "rates": {"about": "By transition-state theory, at kT/h over the highest in free energy of the top and the two sides, with no tunnelling, diffusion or count of equivalent paths. Where two fragments meet, a constant is per site, and is to be multiplied by both coverages. The adsorbate's atoms vibrate harmonically on a rigid slab, with imaginary modes and those under 50 cm⁻¹ raised to that, which understates the entropy of what is loosely bound.", "°C": [200, 300, 400], "forward": {"rev-vdW-DF2_zero_point_change_to_the_top_eV": -0.08, "rev-vdW-DF2_prefactor_over_the_top_at_300_°C_per_s": "6.3e+12", "log10_rate_constant_per_s": {"rev-vdW-DF2": [-0.8, 1.6, 3.3], "r²SCAN+rVV10": [-1.3, 1.2, 3.0], "optB88-vdW": [-0.6, 1.8, 3.5], "RPBE": [-0.9, 1.6, 3.3], "range": [0.7, 0.6, 0.5], "range_without_RPBE": [0.7, 0.6, 0.5]}}, "backward": {"rev-vdW-DF2_zero_point_change_to_the_top_eV": 0.01, "rev-vdW-DF2_prefactor_over_the_top_at_300_°C_per_s": "8.8e+12", "log10_rate_constant_per_s": {"rev-vdW-DF2": [3.1, 4.8, 6.1], "r²SCAN+rVV10": [1.8, 3.8, 5.2], "optB88-vdW": [3.2, 4.9, 6.1], "RPBE": [4.4, 5.9, 7.0], "range": [2.6, 2.1, 1.8], "range_without_RPBE": [1.4, 1.1, 0.9]}}}, "in_rev-vdW-DF2": {"apart": {"BHN(CH3)2*": "B to 3 Mo; H to 1 Mo; N to 1 Mo", "BH*": "B to 4 Mo; H to 1 Mo", "N(CH3)2*": "N to 2 Mo"}, "along_the_path": {"before": {"eV_against_the_top_on_the_structures_mesh": -1.16, "parting_B1–N3_Å": 1.48, "bonded": "B to 3 Mo; H to 1 Mo; N to 1 Mo"}, "top": {"eV_against_the_top_on_the_structures_mesh": 0.0, "parting_B1–N3_Å": 2.3, "bonded": "B to 4 Mo; H to 1 Mo; N to 1 Mo"}, "after": {"eV_against_the_top_on_the_structures_mesh": -1.01, "parting_B1–N3_Å": 3.55, "bonded": "B to 4 Mo; H to 1 Mo; N to 2 Mo"}}, "at_the_top": {"bonds_to_the_slab_Å": {"B1–Mo(s)": [2.13, 2.16, 2.41, 2.75], "H2–Mo(s)": [2.09], "N3–Mo(s)": [2.05]}, "own_bonds_Å": {"B1–H2": 1.26, "N3–C4": 1.46, "N3–C8": 1.46}, "bader_charge_e": -0.87, "bader_charges_e": {"B1": 0.01, "N3": -1.02, "C4": 0.32, "C8": 0.32}, "work_function_eV": {"clean": 4.84, "with_it": 4.29}, "d_band_centre_of_the_bonded_atoms_when_clean_eV": -0.21, "largest_move_of_a_slab_atom_Å": 0.24, "wavenumbers_cm-1": "299i 68 101 111 197 206 260 283 316 425 507 521 580 727 906 1000 1045 1086 1116 1183 1364 1382 1394 1410 1414 1429 2162 2869 2871 2924 2928 2952 2962", "structure_Å": "B1 0.00 0.00 1.42; H2 -0.84 -0.71 2.02; N3 1.75 -1.22 2.28; C4 1.21 -2.30 3.10; H5 2.01 -3.01 3.37; H6 0.43 -2.85 2.55; H7 0.78 -1.90 4.04; C8 2.55 -0.32 3.11; H9 2.80 0.60 2.56; H10 3.50 -0.81 3.41; H11 2.00 -0.04 4.03; Mo(s) -1.08 -1.23 0.01; Mo(s) -1.94 1.40 0.04; Mo(s) 1.72 -1.20 0.23; Mo(s) 0.79 1.41 0.03"}}, "run_times": ["a search for a fragment's poses with the learned potential PET-MAD (75 atoms): 367 s on 16 vCPUs (AMD EPYC).", "a search for a step's saddles with the learned potential PET-MAD (75 atoms): 958 s on 16 vCPUs (AMD EPYC).", "rev-vdW-DF2 search for a saddle and its ends in our DFT code, with the learned potential PET-MAD choosing the steps (75 atoms): 949 s on 16 vCPUs (AMD EPYC).", "rev-vdW-DF2 relaxation of a slab in our DFT code (64 atoms): 29 s on 16 vCPUs (AMD EPYC).", "rev-vdW-DF2 single point on a slab in our DFT code, with a search for lower electronic states, 3 runs (64 to 75 atoms): 20 to 409 s each on 16 vCPUs (AMD EPYC).", "r²SCAN+rVV10 single point on a slab in our DFT code, with a search for lower electronic states, 2 runs (64 to 75 atoms): 166 to 219 s each on 16 vCPUs (AMD EPYC).", "optB88-vdW single point on a slab in our DFT code, with a search for lower electronic states, 2 runs (64 to 75 atoms): 41 to 84 s each on 16 vCPUs (AMD EPYC).", "RPBE single point on a slab in our DFT code, with a search for lower electronic states, 2 runs (64 to 75 atoms): 45 to 70 s each on 16 vCPUs (AMD EPYC).", "searches for saddles and their ends with a learned potential, and not DFT (75 atoms): 14 s on one shared H100.", "rev-vdW-DF2 force constants of an adsorbate by finite differences in our DFT code, 2 runs (75 atoms): 617 to 778 s each on 16 vCPUs (AMD EPYC)."]}